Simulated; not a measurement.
{"formula": "Ba2TbNbO6", "space_group": "I4/m", "property": "infrared spectrum", "method": {"name": "r²SCAN, from the harmonic vibrations at Γ and the Born charges", "program": "our DFT code", "known_error": "In our tests of r²SCAN on 200 measured infrared and Raman lines of 41 crystals, half of the frequencies were within 1.6% and nine in ten within 7%, soft ones worst, but no intensity was compared with a measurement; none of those tests used our PAW files with 4f in the core."}, "notes": ["By symmetry, the optical modes are 3Ag + 3Bg + 3Eg, seen in Raman spectra alone; 4Au + 5Eu, seen in infrared spectra alone; and Bu, seen in neither.", "Only a few kinds of bond are examined in naming a mode's motion, so it may also stretch others.", "The lines are at their harmonic, transverse frequencies. Stability away from Γ wasn't calculated. Intensities are areas, averaged over directions and for a mole of the formula as it's written. A relative one has the largest as 100, and is null where symmetry forbids the line. Brackets give the direction of the field that is absorbed. Only the main shares of the kinetic energy are given.", "The remaining notes are on the crystal's structure and ground state.", "Tb is calculated as trivalent, with its 4f electrons held in the core, so their moment and levels are left out. Its PAW file is pslibrary's, regenerated with an added f projector that was set by agreement with VASP.", "Tb's filled 4f level can really lie above the anions' bands, and narrow the gap greatly.", "The gap in r²SCAN is usually too narrow, unless a real 4f level lies inside it."], "caution": "Some of these results are doubtful; see the notes after them.", "structure": {"cell": {"a": 5.975, "c": 8.518}, "sites": [["Ba", "4d", 0, 0.5, 0.25], ["Tb", "2a", 0, 0, 0], ["Nb", "2b", 0, 0, 0.5], ["O", "4e", 0, 0, 0.2651], ["O", "8h", 0.2343, 0.2967, 0]], "relaxed_in": "r²SCAN", "starting_structure": "a measured one from the Crystallography Open Database"}, "values": {"infrared_active_lines": 9, "strongest_line_cm-1": 498, "its_intensity_km_per_mol": 3149, "total_intensity_km_per_mol": 13014, "highest_polar_longitudinal_frequency_cm-1": 691, "lines": [{"frequency_cm-1": 25, "symmetry": "Eg", "relative_intensity": null, "raman_active": true, "kinetic_energy": "O 96%", "motion": "turns NbO₆ groups"}, {"frequency_cm-1": 101, "symmetry": "Eg", "relative_intensity": null, "raman_active": true, "kinetic_energy": "Ba 96%"}, {"frequency_cm-1": 101, "symmetry": "Eu (⊥ c)", "relative_intensity": 38, "raman_active": false, "kinetic_energy": "Ba 51%, O 31%"}, {"frequency_cm-1": 105, "symmetry": "Bg", "relative_intensity": null, "raman_active": true, "kinetic_energy": "Ba 99%"}, {"frequency_cm-1": 114, "symmetry": "Au (∥ c)", "relative_intensity": 15, "raman_active": false, "kinetic_energy": "Ba 54%, O 24%"}, {"frequency_cm-1": 135, "symmetry": "Ag", "relative_intensity": null, "raman_active": true, "kinetic_energy": "O 100%", "motion": "turns NbO₆ groups"}, {"frequency_cm-1": 161, "symmetry": "Eu (⊥ c)", "relative_intensity": 73, "raman_active": false, "kinetic_energy": "Tb 51%, O 45%"}, {"frequency_cm-1": 168, "symmetry": "Au (∥ c)", "relative_intensity": 50, "raman_active": false, "kinetic_energy": "Tb 50%, O 48%"}, {"frequency_cm-1": 198, "symmetry": "Eu (⊥ c)", "relative_intensity": 10, "raman_active": false, "kinetic_energy": "O 95%", "motion": "bends NbO₆ groups"}, {"frequency_cm-1": 210, "symmetry": "Bu", "relative_intensity": null, "raman_active": false, "kinetic_energy": "O 100%", "motion": "bends NbO₆ groups"}, {"frequency_cm-1": 292, "symmetry": "Au (∥ c)", "relative_intensity": 26, "raman_active": false, "kinetic_energy": "Nb 75%"}, {"frequency_cm-1": 293, "symmetry": "Eu (⊥ c)", "relative_intensity": 52, "raman_active": false, "kinetic_energy": "Nb 73%, O 16%"}, {"frequency_cm-1": 374, "symmetry": "Eg", "relative_intensity": null, "raman_active": true, "kinetic_energy": "O 99%", "motion": "bends NbO₆ groups"}, {"frequency_cm-1": 380, "symmetry": "Bg", "relative_intensity": null, "raman_active": true, "kinetic_energy": "O 99%", "motion": "bends NbO₆ groups"}, {"frequency_cm-1": 498, "symmetry": "Eu (⊥ c)", "relative_intensity": 100, "raman_active": false, "kinetic_energy": "O 98%", "motion": "stretches Nb–O antisymmetrically"}, {"frequency_cm-1": 503, "symmetry": "Au (∥ c)", "relative_intensity": 50, "raman_active": false, "kinetic_energy": "O 98%", "motion": "stretches Nb–O antisymmetrically"}, {"frequency_cm-1": 543, "symmetry": "Ag", "relative_intensity": null, "raman_active": true, "kinetic_energy": "O 100%", "motion": "stretches Nb–O antisymmetrically"}, {"frequency_cm-1": 545, "symmetry": "Bg", "relative_intensity": null, "raman_active": true, "kinetic_energy": "O 100%", "motion": "stretches Nb–O antisymmetrically"}, {"frequency_cm-1": 797, "symmetry": "Ag", "relative_intensity": null, "raman_active": true, "kinetic_energy": "O 100%", "motion": "stretches Nb–O symmetrically"}]}, "ground_state": {"method": "r²SCAN", "program": "our DFT code", "energy_above_hull_meV_per_atom": 0, "magnetic_order_without_4f_moments": "none"}, "notes_on_the_results": {"notes": ["The Born charges, as means over directions and each element's atoms, are 2.71 for Ba, 4.87 for Tb, 6.85 for Nb and −2.86 for O. A line's dipole needn't follow from the mean Born charges, since their principal values run from −4.71 to −1.92 for O.", "The lowest vibration at Γ, at 25 cm⁻¹, is too near zero to tell whether the crystal would distort."]}, "run_times": {"this_property": ["Our DFT code, r²SCAN DFPT Γ-point phonons, permittivity and Born charges with their ground state (10 atoms, 4×4×4 k-mesh, 4×4×4 k-mesh for the field's response in a reduced basis, 288-point k-mesh for the sum of the electric susceptibility): 2.3 min on 16 vCPUs (AMD EPYC)."]}}